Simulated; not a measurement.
{"formula": "K5ReO6", "space_group": "C2/m", "property": "refractive index and optical absorption", "method": {"name": "r²SCAN by independent particles, moved to HSE06's gap, without excitons, local fields, phonons or spin–orbit coupling", "program": "dft", "known_error": "In our tests on 54 crystals with direct gaps over 1.2 eV, it missed the refractive index measured below the gap by 3% on average, while Abbe numbers were about a quarter too high, and absorption near the edge was often only half the measured."}, "notes": ["If p, d or f levels of Re form a band edge, spin–orbit coupling mixes them, which can brighten a weak or forbidden transition, though not one that parity forbids.", "The onsets share the error of HSE06's gap. In our tests on 25 oxides of early transition metals to which it gave 2 to 4 eV, HSE06 missed the measured gap, mostly an edge of absorption, by 0.4 eV on average, and was usually too wide.", "Coordinates of k are in the reciprocal axes of the conventional cell.", "The remaining notes are on the crystal's structure and ground state.", "The gap in r²SCAN is typically 20 to 30% too narrow, by our tests."], "caution": "Some of these results are doubtful; see the notes after them.", "values": {"refractive_index_at_long_wavelengths": 1.91, "electronic_permittivity": 3.65, "refractive_index_at_589_nm": 1.99, "refractive_index_at_589_nm_by_polarisation": {"along b": 1.98, "at 5° from a": 1.98, "nearly perpendicular to the ab plane": 2.0}, "birefringence_at_long_wavelengths": 0.017, "birefringence_at_589_nm": 0.021, "abbe_number": 16, "onset_of_direct_absorption_at_1_per_μm_eV": 4.1, "onset_above_band_gap_eV": 0.28, "onset_of_direct_absorption_at_10_per_μm_eV": 4.44, "direct_absorption_at_589_nm_per_μm": 0, "efficiency_of_an_ideal_solar_cell_0.5_μm_thick_by_direct_absorption_percent": 0.0}, "structure": {"cell": {"a": 6.337, "b": 10.846, "c": 6.166, "beta": 110.65}, "sites": [["K", "2a", 0, 0, 0], ["K", "4g", 0, 0.3322, 0], ["K", "4h", 0, 0.1662, 0.5], ["Re", "2d", 0, 0.5, 0.5], ["O", "4i", 0.3195, 0, 0.6875], ["O", "8j", 0.1868, 0.3763, 0.6921]], "relaxed_in": "r²SCAN", "starting_structure": "a calculated one, made by putting other elements into a structure from the Materials Project or the Crystallography Open Database and relaxing it with the learned potential PET-OMat"}, "ground_state": {"method": "r²SCAN", "program": "dft", "energy_above_hull_meV_per_atom": 0, "magnetic_order": "none"}, "notes_on_the_results": {"notes": ["Every transition is moved up by 0.99 eV, which makes the least direct gap 3.84 eV, as in HSE06. The band gap in HSE06 is 3.82 eV, and without phonons nothing is absorbed between the two.", "The transition across r²SCAN's least direct gap, at the zone-boundary point k = (0.5, 0.5, −0.5), is forbidden or nearly so: its Kane energy 2|p|²/m is under 0.01 eV. The first transition at that point whose mean Kane energy is 1 eV or more lies 0.58 eV higher.", "The polarisations' onsets lie close together: their spread, from where one reaches 1 per μm to where all do, is 0.04 eV.", "Up to 11 eV, the mean ε₂, smoothed by 0.1 eV, has peaks of 12 at 4.9 eV, 3.3 at 6.2 eV, 1.2 at 7.5 eV and 2.9 at 10.1 eV.", "Spin–orbit coupling, which is left out, narrows the least direct gap by 0.10 eV, and may move the onsets by as much."]}, "run_times": {"this_property": ["HSE06 single point with band energies (12 atoms, 60 k-points, bands at 5 k-points): 13 s on 16 vCPUs (AMD EPYC).", "r²SCAN single point with independent-particle optics (12 atoms, 100 k-points, 94 bands, k·p interpolation between the k-points): 45 s on 4 vCPUs (Intel Xeon).", "r²SCAN single point with independent-particle optics (12 atoms, 100 k-points, 1 k-point for the optics, 26 empty bands): 17 s on 4 vCPUs (Intel Xeon).", "Together these used 7.6 vCPU-minutes."]}}